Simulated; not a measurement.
{"formula": "Ca3Al2Si2", "space_group": "Immm", "property": "plasma frequency and Fermi velocity", "method": {"name": "r²SCAN", "program": "The DFT code and BoltzTraP2 26.3.1", "known_error": "In our tests on 28 metals, its plasma frequencies missed the measured ones by 13% in the median and were mostly too high, most of all in the magnets Fe and FeSn, at 1.7 and 2.6 times the measured."}, "notes": ["BoltzTraP2 interpolated the bands from 554 irreducible k-points. The sums over the Fermi surface are at 300 K, without spin–orbit coupling. The plasma frequency is Drude's, unscreened. All electrons are taken to have one mean free path λ, which isn't calculated. Correlations that make electrons heavier are left out."], "values": {"plasma_frequency_eV": 2.62, "rms_fermi_velocity_1e5_m_per_s": 5.17, "resistivity_times_mean_free_path_1e-16_ohm_m2": 37.6, "lowest_plasma_frequency_eV": 0.96, "highest_plasma_frequency_eV": 3.22, "resistivity_times_mean_free_path_along_best_axis_1e-16_ohm_m2": 22.7, "resistivity_times_mean_free_path_along_worst_axis_1e-16_ohm_m2": 285}, "structure": {"cell": {"a": 4.084, "b": 4.547, "c": 18.458}, "sites": [["Ca", "2a", 0, 0, 0], ["Ca", "4j", 0.5, 0, 0.1863], ["Al", "4i", 0, 0, 0.4315], ["Si", "4j", 0.5, 0, 0.3562]], "relaxed_in": "r²SCAN", "starting_structure": "a measured one from the Crystallography Open Database"}, "ground_state": {"method": "r²SCAN", "program": "dft", "energy_above_hull_meV_per_atom": 6, "magnetic_order": "none"}, "notes_on_the_results": {"notes": ["The plasma frequency is 3.22 eV along a, 3.05 along b and 0.96 along c, with a root mean square of 2.62.", "The resistivity times λ is 22.7 × 10⁻¹⁶ Ω m² along a, 31.1 along b and 285 along c, with a harmonic mean of 37.6."]}, "run_times": {"this_property": ["r²SCAN single point with band energies (7 atoms, 320 k-points, bands at 93 k-points): 7 s on 4 vCPUs (AMD EPYC).", "r²SCAN single point with band energies, 4 runs (7 atoms, 320 k-points): from 4 s (bands at 214 k-points) to 9 s (bands at 320 k-points) on 16 vCPUs (AMD EPYC), summing to 26 s.", "BoltzTraP2, band interpolation and Boltzmann transport, 3 runs (7 atoms, 3 bands): from 2 s (93 irreducible k-points) to 3 s (554 irreducible k-points) on 4 vCPUs (Intel Xeon), summing to 7 s.", "Together these used 7.9 vCPU-minutes."]}}